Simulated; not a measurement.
{"formula": "C12H24Ca2CoN6O24", "space_group": "P-1", "property": "relaxed structure and formation energy", "method": {"name": "r²SCAN+U+rVV10 (U = 2.3 eV on Co)", "program": "dft", "known_error": "On molecular and organic crystals with hydrogen in our tests, none with a Hubbard U, it put 14 formation energies 0.1 eV per atom below their measured enthalpies, and made volumes 5% too small, on average. Its competing phases and elements may have used any of our builds. Put on one zero, their energies agreed within 0.13 meV per atom in nine of ten, but about one magnetic run in fifty ended in another state."}, "notes": ["DFT took every step of the relaxation. No distortion of lower symmetry was looked for, except any that an order of spins or orbitals brings, so the crystal may be unstable against one.", "The hull is built from a list of measured and predicted phases of these elements, in the same method. Most of those were relaxed by a learned potential and then loosely by DFT, which in a few left the potential's cell as it was.", "The energies of the metals with a U, and of O₂, F₂ and Cl₂, each have a shift that is fitted to measured formation enthalpies.", "The formation energy leaves out zero-point energy, which matters with so much hydrogen.", "An organic compound can lie far above the hull and still keep, since its bonds change only over high barriers.", "The groups are judged by their atoms' distances, and leave out bonds to metals.", "A label such as C1 counts that element's sites, in the structure's order.", "Our list of phases has no other structure of this formula, so none was compared.", "In our tests on oxides, the gap in r²SCAN with a U missed measured ones by 0.5 eV on average, and was about as often too wide as too narrow.", "r²SCAN+U+rVV10 can choose the wrong magnetic order, or give one to a crystal that really has none."], "caution": "Some of these results are doubtful; see the notes after them.", "values": {"formation_energy_eV_per_atom": -0.937, "energy_above_hull_meV_per_atom": 239, "band_gap_eV": 2.44, "gap_is_direct": true, "least_direct_gap_eV": 2.44, "density_g_per_cm3": 1.98, "volume_Å3_per_atom": 9.42, "magnetic_order": "ferromagnetic", "kind_of_order_is_decided_in_this_method": false, "net_moment_μB_per_formula_unit": 3.0, "covalent_groups_of_non_metals_per_formula_unit": {"C6H2N2O4": 2, "NO3": 2, "H2O": 10}, "dimensions_of_bonding": 1, "is_polar": false, "nearest_neighbours_Å": {"O–H": 0.97, "C–H": 1.08, "O–N": 1.23, "C–O": 1.26, "C–N": 1.33, "Co–N": 2.08, "Ca–O": 2.33}, "neighbours": {"Ca": "8 O at 2.33 to 2.62 Å", "Co": "2 N at 2.08 Å and 4 O (2 at 2.09 and 2 at 2.10 Å) [CoN₂O₄ octahedron, angles 79 to 101°]", "C1 and C3": "2 O at 1.26 Å (123 to 126° apart) and 1 C at 1.50 Å", "C2 and C4": "1 N at 1.34 Å and 2 C at 1.39 to 1.50 Å", "C5 and C6": "1 H at 1.08 Å, 1 N at 1.33 Å and 1 C at 1.39 Å (N–C–C 121°)", "O1": "1 N at 1.23 Å", "O2 and O7": "1 N at 1.26 to 1.27 Å and 1 Ca at 2.43 to 2.46 Å", "O3": "1 C at 1.26 Å", "O4": "1 C at 1.26 Å and 2 Ca at 2.36 and 2.42 Å", "O5": "1 C at 1.26 Å and 1 Co at 2.10 Å (C–O–Co 115°)", "O6, O10 and O12": "2 H at 0.97 to 1.00 Å (106 to 108° apart) and 1 Ca at 2.33 to 2.49 Å", "O8": "2 H at 0.97 and 0.99 Å (108° apart) and 1 Co at 2.09 Å", "O9": "1 C at 1.26 Å and 1 Ca at 2.62 Å", "O11": "2 H at 0.97 and 0.98 Å (107° apart)", "N1": "3 O (1 at 1.23, 1 at 1.26 and 1 at 1.27 Å)", "N2": "2 C at 1.33 and 1.34 Å (119° apart) and 1 Co at 2.08 Å", "N3": "2 C at 1.33 and 1.34 Å (118° apart)", "H1, H2, H6, H10 and H11": "1 O at 0.97 to 0.98 Å, facing 1 O at 1.78 to 1.93 Å (O–H···O 165 to 176°)", "H3 and H8": "1 O at 0.97 Å, facing 1 O at 2.07 to 2.09 Å (O–H···O 158 to 172°)", "H4 and H5": "1 O at 0.99 to 1.00 Å, facing 1 O at 1.64 to 1.65 Å (O–H···O 165 to 176°)", "H7 and H9": "1 C at 1.08 Å", "H12": "1 O at 0.99 Å, facing 1 N at 1.78 Å (O–H···N 178°)"}, "shortest_distances_of_other_pairs_Å": {"Ca–N": 2.85, "Ca–C": 2.86, "Ca–Ca": 3.91}, "lowest_mixture_of_other_formulas": [{"formula": "NH4HCO3", "space_group": "Pccn", "share_of_atoms": 0.652, "formation_energy_eV_per_atom": -0.981, "structure_is_from": "the Materials Project"}, {"formula": "CaCO3", "space_group": "Pnma", "share_of_atoms": 0.145, "formation_energy_eV_per_atom": -2.516, "structure_is_from": "the Materials Project"}, {"formula": "C3H3O3N3", "space_group": "C2/c", "share_of_atoms": 0.087, "formation_energy_eV_per_atom": -0.724, "structure_is_from": "the Materials Project"}, {"formula": "CoCO3", "space_group": "R-3c", "share_of_atoms": 0.072, "formation_energy_eV_per_atom": -1.506, "structure_is_from": "the Materials Project"}, {"formula": "C", "share_of_atoms": 0.043}], "energy_above_that_mixture_meV_per_atom": 239}, "structure": {"cell": {"a": 6.494, "b": 7.736, "c": 13.514, "alpha": 79.8, "beta": 84.63, "gamma": 76.86}, "sites": [["Ca", "2i", 0.1427, 0.3394, 0.4061], ["Co", "1a", 0, 0, 0], ["C", "2i", 0.0298, 0.9412, 0.2139], ["C", "2i", 0.1574, 0.1329, 0.802], ["C", "2i", 0.2208, 0.2438, 0.6156], ["C", "2i", 0.2684, 0.2221, 0.7244], ["C", "2i", 0.364, 0.1908, 0.916], ["C", "2i", 0.47, 0.2847, 0.8378], ["O", "2i", -0.0023, 0.4723, 0.1108], ["O", "2i", 0.0581, 0.6633, 0.7365], ["O", "2i", 0.0862, 0.9196, 0.3025], ["O", "2i", 0.1048, 0.3902, 0.5788], ["O", "2i", 0.1172, 0.0167, 0.1365], ["O", "2i", 0.1501, 0.8069, 0.5153], ["O", "2i", 0.1743, 0.502, 0.2337], ["O", "2i", 0.2032, 0.7481, 1.0036], ["O", "2i", 0.3082, 0.1231, 0.5644], ["O", "2i", 0.3627, 0.1037, 0.3308], ["O", "2i", 0.3951, 0.7188, 0.8255], ["O", "2i", 0.4555, 0.4395, 0.4052], ["N", "2i", 0.0386, 0.438, 0.2004], ["N", "2i", 0.2077, 0.1185, 0.8974], ["N", "2i", 0.4211, 0.3009, 0.7427], ["H", "2i", 0.1416, 0.6441, 0.0293], ["H", "2i", 0.1408, 0.8361, 0.4425], ["H", "2i", 0.1892, 0.9087, 0.536], ["H", "2i", 0.2743, 0.0268, 0.3113], ["H", "2i", 0.2766, 0.7308, 0.9373], ["H", "2i", 0.2853, 0.7006, 0.7864], ["H", "2i", 0.4008, 0.1787, 0.9939], ["H", "2i", 0.4187, 0.6166, 0.5581], ["H", "2i", 0.408, 0.65, 0.1478], ["H", "2i", 0.4902, 0.7772, 0.778], ["H", "2i", 0.4757, 0.0246, 0.3712], ["H", "2i", 0.4958, 0.5328, 0.3515]], "relaxed_in": "r²SCAN+U+rVV10 (U = 2.3 eV on Co)", "before_relaxation": {"source": "a measured one from the Crystallography Open Database", "space_group": "P-1", "cell": {"a": 6.676, "b": 7.986, "c": 13.745, "alpha": 78.53, "beta": 84.94, "gamma": 76.91}, "sites": [["Ca", "2i", 0.1436, 0.3397, 0.4097], ["Co", "1a", 0, 0, 0], ["C", "2i", 0.0307, 0.9328, 0.2108], ["C", "2i", 0.1499, 0.1427, 0.8043], ["C", "2i", 0.2161, 0.2555, 0.619], ["C", "2i", 0.2586, 0.2304, 0.7273], ["C", "2i", 0.3542, 0.1924, 0.9173], ["C", "2i", 0.461, 0.2807, 0.8411], ["O", "2i", 0.014, 0.4661, 0.111], ["O", "2i", 0.0506, 0.6562, 0.7371], ["O", "2i", 0.08, 0.9157, 0.2975], ["O", "2i", 0.0963, 0.3947, 0.5824], ["O", "2i", 0.1143, 0.0055, 0.1339], ["O", "2i", 0.1369, 0.8082, 0.5231], ["O", "2i", 0.1976, 0.4789, 0.2317], ["O", "2i", 0.1997, 0.7539, 0.9984], ["O", "2i", 0.311, 0.1456, 0.5694], ["O", "2i", 0.3385, 0.0923, 0.3495], ["O", "2i", 0.3757, 0.7456, 0.8181], ["O", "2i", 0.4451, 0.4506, 0.4068], ["N", "2i", 0.0545, 0.4301, 0.1996], ["N", "2i", 0.1997, 0.1253, 0.8994], ["N", "2i", 0.4132, 0.3011, 0.746], ["H", "2i", 0.1412, 0.6772, 0.0206], ["H", "2i", 0.1535, 0.8492, 0.4605], ["H", "2i", 0.1908, 0.8696, 0.5569], ["H", "2i", 0.2648, 0.0311, 0.3321], ["H", "2i", 0.2728, 0.7458, 0.9373], ["H", "2i", 0.2822, 0.7298, 0.7821], ["H", "2i", 0.3913, 0.1798, 0.9824], ["H", "2i", 0.4309, 0.6116, 0.562], ["H", "2i", 0.4318, 0.6731, 0.1441], ["H", "2i", 0.4399, 0.7837, 0.7619], ["H", "2i", 0.4561, 0.0382, 0.3684], ["H", "2i", 0.4794, 0.5227, 0.357]]}}, "measured": ["Measured at an unlisted temperature: a = 6.676 Å, b = 7.986 Å, c = 13.745 Å, α = 78.53°, β = 84.94° and γ = 76.91° (Zhang et al., CrystEngComm, 2015; COD 7219869). The relaxed volume is 7.0% smaller. In the measured cell, the relaxed fractional coordinates put the farthest atom 0.41 Å from its measured place."], "notes_on_the_results": {"notes": ["The lowest orders that were compared lie within 1 meV per magnetic atom of each other, so in this method the crystal would order only below about 10 K, if at all, unless other pairs of spins couple more strongly.", "Its volume ends 7% smaller than in the measured structure from which it began. The calculation leaves out thermal and zero-point expansion.", "Through its 8 O, Ca shares edges with 1 Ca and 1 N. Through its 4 O, Co shares no corner. Through its 3 O, N1 shares an edge with 1 Ca. That count leaves out C.", "The strongest bonds, judged by their lengths, form chains and separate H₂O groups, and the shortest contact between those is O–H at 1.64 Å. Between atoms other than H it is O–O at 2.62 Å.", "Started from a learned potential's guess instead, DFT ends with 6 of the 69 atoms over 0.15 Å from the places that are given, by up to 0.18 Å for H, and with other spins. That is 505 meV higher for all 69 atoms together.", "The formation energy is relative to fcc Ca, Co's fitted energy, graphite, O₂'s fitted energy, N₂ molecules and H₂ molecules.", "The magnetic order is undecided, since the lowest states are too close to rank with confidence.", "Occupations of the d shells' natural orbitals, out of 1 for each spin, with U = 2.3 eV on Co: Co, majority 1.00 × 3, 0.99 × 2 and minority 0.99, 0.96, 0.13 × 2, 0.03.", "The electrons with a U may settle in several states, and this is the lowest that a search found in this cell.", "The band gap is direct, at the zone-boundary point k = (0, 0.5, 0). Both edges of the gap belong to the majority spin. The conduction bands are as low at the zone-boundary point k = (0, 0.5, 0.5), to within 0.01 eV. Here k is in the reciprocal axes of the conventional cell."]}, "run_times": {"relaxation_and_ground_state": ["The learned potential PET-OMat, first guess at the structure, which DFT may not use (69 atoms): 52 s on 4 vCPUs (AMD EPYC).", "r²SCAN+U+rVV10 single point, 38 runs: from 12 s (69 atoms, 18 k-points, light settings) to 88 s (69 atoms, 18 k-points, spin-polarised) on 16 vCPUs, summing to 21 min.", "r²SCAN+U+rVV10 search for the lowest filling of the orbitals, 5 runs (69 atoms, 6 k-points, spin-polarised, light settings): 34 s to 4.4 min each on 16 vCPUs (AMD EPYC), summing to 12 min.", "r²SCAN+U+rVV10 relaxation, 10 runs (spin-polarised): from 66 s (69 atoms, 12 k-points, 10 steps) to 11 min (69 atoms, 72 k-points, 16 steps) on 16 vCPUs, summing to 38 min.", "r²SCAN+U+rVV10 single point, 2 runs (69 atoms, 12 k-points, spin-polarised, light settings): 14 to 15 s each on 16 vCPUs (AMD EPYC).", "r²SCAN+U+rVV10 single point with band energies, 2 runs (69 atoms, 80 k-points, spin-polarised): 1.8 min (bands at 55 k-points) and 2.2 min (bands at 89 k-points) on 16 vCPUs (AMD EPYC).", "Together these used 20 vCPU-hours."]}}